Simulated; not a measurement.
{"material": "amorphous Si₅₄Na₃₀Al₁₆ oxide", "nominal_atomic_percent": {"Al": 6.48, "Na": 12.15, "O": 59.51, "Si": 21.86}, "how_its_cells_were_made": "The learned potential PET-MAD-S 1.6 cooled 6 melts of about 100 atoms (starting temperature 3600 to 4200 K) at 79 to 93 K/ps, with its pressure corrected to DFT's, to 45% of their starting temperature, and then to 300 K in a few ps. VASP, in r²SCAN+rVV10 without spin, then relaxed each glass's atoms and volume at 0 K. Springs kept the hot anions from pairing. So fast a quench leaves more disorder than a real glass has, and the composition may really crystallise or unmix.", "cells": 6, "density": {"method": "The volume that VASP's r²SCAN+rVV10 gave after the learned potential's quench.", "known_error": "It was 4% from the measured density (root mean square) in 45 oxide glasses and dense films.", "g_per_cm3": 2.4}, "thermal_conductivity": {"method": "Calculated by the harmonic theory of Allen and Feldman, in r²SCAN+rVV10 without spin, by our plane-wave PAW DFT code. That relaxed each cell's atoms again at its volume, to 0.003 eV/Å, and found its force constants by perturbation theory, at 500 eV and Γ. They were interpolated to 4×4×4 wavevectors, with the long-ranged forces of the Born charges. A mode's diffusivity sums its couplings to the others by the heat flux, and we gave that sum's delta function a Gaussian's standard deviation of 1.3 to 1.4 meV, which is four spacings of the lower half of the modes. The modes have Bose–Einstein statistics, and the structure is frozen at every temperature. Anharmonicity, the long free paths of sound waves, any electrons' heat and a film's interfaces are left out.", "known_error": "It usually reads low, and it failed its check on films. For about 55 bulk oxide glasses at room temperature, it gave a median 0.8 of the measured value, and 0.65 to 1.1 for eight in ten. About a quarter of those were measured as diffusivities, which we multiplied by our own heat capacities. For 19 oxide and nitride films the median was 0.8 too, but that range was 0.5 to 1.6, and it predicted the changes between one laboratory's films no better than assuming none. In–Zn and In–Ga–Zn oxides read 0.45 to 0.75, and no oxide of Hf or Zr could be checked. Other temperatures are nearly unchecked, and the cold values can be much lower still, as Si₃N₄'s was at 100 K.", "numerical_tests": "In tests on three to fourteen oxide cells each, other k-points, a higher cutoff or HSE06 moved the value at 300 K by under 2%. Twice the atoms moved Al₂O₃'s by 2%, and SiO₂'s by −1 ± 8%. VASP's force constants, with our own sum, agreed within 3% in two cells.", "cautions": ["Some of these results are doubtful; see the notes after them."], "at_300_k_w_per_m_k": 0.843, "its_standard_error_over_the_cells": 0.02, "by_cell_at_300_k_w_per_m_k": {"1": 0.787, "2": 0.844, "3": 0.817, "4": 0.866, "5": 0.917, "6": 0.824}, "thermal_diffusivity_at_300_k_mm2_per_s": 0.438, "by_temperature_w_per_m_k": {"100 K": 0.444, "150 K": 0.603, "200 K": 0.71, "250 K": 0.786, "300 K": 0.843, "400 K": 0.919, "500 K": 0.967, "600 K": 0.998}, "notes_on_the_results": {"cautions": ["In cell 2, some interpolated modes away from Γ are imaginary, and are left out."]}}, "minimum_thermal_conductivity": {"method": "Cahill and Pohl's formula, for comparison, with the speeds of sound from Voigt's averages of VASP's r²SCAN+rVV10 elastic constants. For those a learned potential proposed how the ions follow a strain.", "known_error": "For about 75 oxides and nitrides, the value at 300 K was a median 1.0 times the measured one, and 0.7 to 1.6 for eight in ten. Such cells' Young's moduli average about a fifth under the measured ones, so the speeds are probably a tenth low.", "longitudinal_and_transverse_speeds_km_per_s": [5.33, 3.17], "at_300_k_w_per_m_k": 0.99, "at_high_temperature_w_per_m_k": 1.1}, "thermodynamics": {"method": "Our harmonic sums over the same r²SCAN+rVV10 modes of our DFT code, at constant volume.", "known_error": "They weren't checked against measurements. They leave out anharmonicity, expansion, the glass transition and the configurational entropy.", "heat_capacity_j_per_g_k": {"100 K": 0.326, "150 K": 0.485, "200 K": 0.612, "250 K": 0.715, "300 K": 0.8, "400 K": 0.926, "500 K": 1.01, "600 K": 1.06}, "vibrational_entropy_at_300_k_j_per_k_and_mole_of_atoms": 16.8, "zero_point_energy_mev_per_atom": 91.5}, "vibrations": {"method": "Our sums over the same harmonic r²SCAN+rVV10 modes and Allen–Feldman diffusivities of our DFT code, with the cells pooled. A participation ratio is 1 where all atoms share a mode's energy equally.", "known_error": "They weren't checked against measurements. In four cells of various glasses, VASP's wavenumbers agreed within about 5 cm⁻¹ (root mean square). So small a cell describes the lowest band poorly, and overstates a localised mode's participation ratio.", "columns": ["per cent of the modes", "their mean diffusivity in mm²/s", "per cent of the conductivity at 300 K", "their mean participation ratio at Γ", "per cent of the infrared intensity at Γ, by the Born charges of every cell"], "by_wavenumber_per_cm": {"0 to 100": [8.1, 0.708, 20.1, 0.27, 0.8], "100 to 200": [15.6, 0.562, 29.6, 0.33, 2.0], "200 to 300": [13.5, 0.476, 20.1, 0.42, 2.4], "300 to 400": [12.4, 0.382, 13.3, 0.45, 4.5], "400 to 500": [10.8, 0.302, 8.0, 0.42, 10.3], "500 to 600": [5.5, 0.221, 2.5, 0.33, 3.2], "600 to 700": [5.7, 0.255, 2.4, 0.29, 5.1], "700 to 800": [6.7, 0.192, 1.7, 0.25, 6.8], "800 to 900": [2.8, 0.084, 0.3, 0.12, 5.2], "900 to 1000": [6.4, 0.121, 0.6, 0.13, 27.7], "1000 to 1100": [7.6, 0.212, 0.9, 0.2, 21.4], "1100 to 1200": [4.6, 0.24, 0.5, 0.13, 10.0], "1200 to 1300": [0.3, 0.088, 0.0, 0.03, 0.5]}}, "dielectric_response": {"method": "Perturbation theory in r²SCAN+rVV10 by our DFT code, on a shifted 2×2×2 mesh, with the ions' part from the harmonic modes at Γ. One soft mode can dominate that part in a cell, so these are medians over every cell.", "known_error": "These weren't themselves checked against measurements. In 356 oxide cells both constants were a median 2% above those of a method in VASP, whose static constant erred by about 25% against measured oxides. That one was 1.6 to 1.8 times too high for five of nine films with much La or Zr, and only 0.4 to 0.6 of the four highest measured constants, those of Nb₂O₅, SrTa₂O₆, LaLuO₃ and a bismuth borate.", "electronic_dielectric_constant": 2.23, "static_dielectric_constant": 6.09, "mean_born_charges_e": {"Al": 2.59, "Na": 1.09, "O": -1.62, "Si": 3.03}}, "run_times": ["r²SCAN+rVV10 relaxation, perturbation theory with a field and Allen–Feldman sums in our DFT code, 6 runs (97 to 103 atoms): 367 to 484 s each on 16 vCPUs (AMD EPYC)."]}